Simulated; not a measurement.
{"formula": "SrEuI2F2", "space_group": "P4mm", "property": "refractive index and optical absorption", "method": {"name": "r²SCAN+rVV10 by independent particles, moved to HSE06's gap, without excitons, local fields, phonons or spin–orbit coupling", "program": "dft", "known_error": "We have no test on magnets, and in our tests on 54 other crystals with direct gaps over 1.2 eV, it missed the refractive index measured below the gap by 3% on average."}, "notes": ["Spin–orbit coupling, which is left out, narrows the band gap by an estimated 0.26 eV, and may move the onsets by as much.", "The onsets share the error of HSE06's gap. In our tests on three rock-salt chalcogenides of divalent europium, HSE06's gap was 1 to 1.5 eV narrower than the measured one, and we have no test on its other compounds.", "The remaining notes are on the crystal's structure and ground state.", "r²SCAN can make the volume of a compound of divalent Eu 5% too small.", "r²SCAN puts europium's filled 4f states too high, so the real gap may be much wider than r²SCAN's.", "With spin–orbit coupling a gap in r²SCAN+rVV10 is usually too narrow, so it needn't be nearer the real one than the gap without.", "r²SCAN+rVV10 can choose the wrong magnetic order, or give one to a crystal that really has none."], "caution": "Some of these results are doubtful; see the notes after them.", "structure": {"cell": {"a": 4.221, "c": 8.777}, "sites": [["Sr", "1a", 0, 0, 0], ["Eu", "1b", 0.5, 0.5, 0.3053], ["I", "1a", 0, 0, 0.4808], ["I", "1b", 0.5, 0.5, 0.8167], ["F", "2c", 0.5, 0, 0.151]], "relaxed_in": "r²SCAN+rVV10", "starting_structure": "a calculated one from the Open Quantum Materials Database"}, "values": {"refractive_index_at_long_wavelengths": 1.84, "electronic_permittivity": 3.4, "refractive_index_at_589_nm": 1.88, "refractive_index_at_589_nm_by_polarisation": {"across c": 1.9, "along c": 1.84}, "birefringence_at_long_wavelengths": 0.061, "birefringence_at_589_nm": 0.067, "abbe_number": 31, "onset_of_direct_absorption_at_1_per_μm_eV": 3.76, "onset_above_band_gap_eV": 0.17, "onset_of_direct_absorption_at_10_per_μm_eV": 4.18, "direct_absorption_at_589_nm_per_μm": 0, "efficiency_of_an_ideal_solar_cell_0.5_μm_thick_by_direct_absorption_percent": 0.4}, "ground_state": {"method": "r²SCAN+rVV10", "program": "dft", "energy_above_hull_meV_per_atom": 0, "magnetic_order": "ferromagnetic", "kind_of_order_is_decided_in_this_method": false}, "notes_on_the_results": {"notes": ["Every transition is moved up by 2.08 eV, which makes the least direct gap 3.63 eV, as in HSE06. The band gap in HSE06 is 3.59 eV, and without phonons nothing is absorbed between the two.", "The transition across r²SCAN+rVV10's least direct gap, at Γ, is weak: its Kane energy 2|p|²/m is 0.05 eV, as a mean over polarisations (0.05 across c and 0.06 along c). That is summed over the 3 transitions within about 0.03 eV of the lowest. No transition at that point up to 3.0 eV higher has a mean Kane energy of 1 eV.", "Some polarisation reaches 1 per μm at 3.73 eV, and at 3.93 eV all of them do, a spread of 0.20 eV. By axis, it is first reached at 3.73 eV across c and 3.93 eV along c.", "Up to 11 eV, the mean ε₂, smoothed by 0.1 eV, has peaks of 0.90 at 4.2 eV, 7.2 at 8.6 eV and 6.6 at 9.5 eV.", "The shift exceeds the gap that it corrects, so the strength of the absorption near the edge is uncertain. Where that absorption is strong, the index is uncertain too, even at long wavelengths. In a magnet one shift for all transitions is crude, and those within an ion's own shell, which colour many such crystals, are missing. Local fields would lower the index and the absorption most for light polarised perpendicular to its layers. In our tests on four layered semiconductors, that index less the one within the layers was 0.2 to 0.6 too high, so a large birefringence may be half the real one, and a small one many times too small or of the wrong sign. If p, d or f levels of I form a band edge, spin–orbit coupling mixes them, which can brighten a weak or forbidden transition, though not one that parity forbids, and can shrink the spread between polarisations. r²SCAN+rVV10 misplaces the f levels of Eu, so the transitions from or to them are unreliable.", "The remaining notes are on the crystal's structure and ground state.", "The magnetic order is undecided, since the lowest states are too close to rank with confidence.", "The gap depends on the order: in r²SCAN+rVV10 and on the same k-points, another state, with opposed spins and no net moment, has a gap that is 0.10 eV wider."]}, "run_times": {"this_property": ["HSE06 single point with band energies (6 atoms, 75 k-points, bands at 6 k-points, spin-polarised): 29 s on 16 vCPUs (Intel Xeon).", "r²SCAN+rVV10 single point with independent-particle optics (6 atoms, 392 k-points, 196-point k-mesh for the optics, 87 bands, k·p interpolation between the k-points, spin-polarised): 3.0 min on 4 vCPUs (Intel Xeon).", "r²SCAN+rVV10 single point with independent-particle optics (6 atoms, 392 k-points, 1 k-point for the optics, 29 empty bands, spin-polarised): 2.5 min on 4 vCPUs (Intel Xeon).", "Together these used 29 vCPU-minutes."]}}